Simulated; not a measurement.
{"formula": "KZnSb", "space_group": "P6_3/mmc", "property": "surface energy and band edges", "of": {"face": "(1 1 -2 4)", "termination": "KZnSb, with KZnSb at 1.70 Å beneath it as cut"}, "method": {"name": "r²SCAN+rVV10 on a slab, with HSE06 for the band edges that are marked so", "program": "dft", "known_error": "In our tests on ten faces, ionisation energies were on average 0.4 eV off in HSE06 and 0.8 in r²SCAN, and up to 1.1 and 1.7 too low (MgO), and seven faces' affinities 0.3 and 0.4 eV off on average, and up to 0.9 and 1.2; the surface energy is untested."}, "notes": ["The cut breaks 11.2 K–Sb (3.67 Å) and 3.7 Zn–Sb (2.60 Å) bonds per nm², besides 11.2 K–Zn (3.67 Å) and 7.5 K–K (4.51 Å) contacts, for the two new faces together.", "The slab is bare and stoichiometric. A learned potential (PET-OMat) chose its cut and starting positions, from which r²SCAN+rVV10 relaxed it, with its middle held. A reconstruction may have been missed.", "The remaining notes are on the crystal's structure and ground state.", "Without spin–orbit coupling, a narrow gap in r²SCAN+rVV10 of a compound of Sb, Te, Hg or Tl can be too wide as well as too narrow.", "With spin–orbit coupling a gap in r²SCAN+rVV10 is usually too narrow, so it needn't be nearer the real one than the gap without."], "values": {"surface_energy_J_per_m2": 0.52, "ionisation_energy_eV": 3.82, "electron_affinity_eV": 2.73, "ionisation_energy_hse06_eV": 3.99, "electron_affinity_hse06_eV": 2.57, "gap_at_face_eV": 1.08, "tensile_surface_stress_averaged_over_directions_N_per_m": 0.1, "outer_atoms_move_out_from_slab_middle_A": {"Zn": -0.47, "Sb": 0.28, "K": 0.19}}, "structure": {"cell": {"a": 4.507, "c": 10.37}, "sites": [["K", "2a", 0, 0, 0], ["Zn", "2c", "1/3", "2/3", 0.25], ["Sb", "2d", "1/3", "2/3", 0.75]], "relaxed_in": "r²SCAN+rVV10", "starting_structure": "a measured one from the Crystallography Open Database", "slab": {"atoms": 60, "thickness_A": 17.0, "surface_cell": {"a": 7.81, "b": 13.74, "gamma": 90.0}}}, "ground_state": {"method": "r²SCAN+rVV10", "program": "dft", "energy_above_hull_meV_per_atom": 0, "magnetic_order": "none"}, "notes_on_the_results": {"notes": ["The values leave out spin–orbit coupling, which takes the crystal's gap from 1.08 to 0.89 eV, and can move both band edges."]}, "run_times": {"this_property": ["The learned potential PET-OMat, first guess at the structure, which DFT may not use (6 atoms): 12 s on 4 vCPUs (Intel Xeon).", "The learned potential PET-OMat, screening and relaxations of candidate slabs, 3 runs (at most 128 atoms): from 25 s (1 face) to 3.9 min (13 faces) on 16 vCPUs (AMD EPYC), summing to 5.5 min.", "r²SCAN+rVV10 relaxation in a fixed cell, 7 runs (cell with vacuum): from 9 s (24 atoms, 15 k-points, 4 steps) to 54 s (42 atoms, 6 k-points, 6 steps) on 16 vCPUs, summing to 2.8 min.", "r²SCAN+rVV10 single point, 6 runs (cell with vacuum): from 10 s (24 atoms, 21 k-points) to 55 s (60 atoms, 6 k-points) on 16 vCPUs, summing to 2.4 min.", "r²SCAN+rVV10 single point, 6 runs: from 9 s (6 atoms, 90 k-points) to 52 s (24 atoms, 8 k-points, cell with vacuum) on 4 vCPUs (Intel Xeon), summing to 2.6 min.", "r²SCAN+rVV10 single point with band energies, 3 runs (cell with vacuum): from 32 s (36 atoms, 21 k-points, bands at 18 k-points) to 75 s (24 atoms, 28 k-points, bands at 22 k-points) on 16 vCPUs, summing to 2.6 min.", "r²SCAN+rVV10 single point with band energies, 2 runs (6 atoms, bands at 1 k-point): 6 s (50 k-points) and 7 s (108 k-points) on 4 vCPUs (Intel Xeon).", "HSE06 single point with band energies (6 atoms, 108 k-points, bands at 1 k-point): 12 s on 16 vCPUs (AMD EPYC).", "HSE06 single point, 3 runs (cell with vacuum): from 40 s (24 atoms, 8 k-points) to 45 s (42 atoms, 2 k-points) on 16 vCPUs, summing to 2.1 min.", "r²SCAN+rVV10 single point (12 atoms, 112 k-points): 8 s on 4 vCPUs (AMD EPYC 9R45).", "Together these used 4.4 vCPU-hours.", "These runs were for 4 cuts of its faces together."]}}